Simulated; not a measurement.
{"film": "organosilicate glass (SiCOH) with one methyl group to each Si", "guest": "Mn", "charge": "+1", "method": "Plane-wave PAW DFT in our DFT code, at Γ, in fixed periodic cells with one added atom of the guest. Many starts were proposed by a learned potential, and r²SCAN found every structure here, with a cutoff of 330 eV, coarse grids and a held total spin. Energies are single points at those structures, with a free spin and the program's search for lower electronic states, in r²SCAN, r²SCAN+rVV10 and PBEsol at 570 eV, and in HSE06 and DD-PBE0 at 510 eV. (The cutoffs are smooth, and the program's warnings quote their upper ends, 10% higher.) Another method may prefer another site, spin or path than r²SCAN's. DD-PBE0 is PBE0 with 1/ε∞ of exact exchange, here 0.47. A full shell with a wide gap was tested for a magnetic state only in r²SCAN. There is no spin–orbit coupling, and no thermal or zero-point term. A cell's highest filled and lowest empty Kohn–Sham levels are given where they lie at the guest, shifted for its images, which can put them outside the gap.", "cells": "The film is modelled by 5 periodic cells, with no surface, which were chosen from 12 for a low energy and a wide gap. Each was built from chosen groups, with no dangling bond, by Wooten, Winer and Weaire's bond switching on our own rough springs, at a chosen 1.3 g/cm³, so its chemistry is assumed, and a deposited film has more defects. The learned potential PET-MAD-S 1.6 then relaxed each, with or without a brief anneal, and kept whichever of 70 or more local disturbances lowered it, and r²SCAN+rVV10 relaxed it to zero stress. This record uses 3 of them.", "check_against_measurements": "This film and charge haven't been checked. In the method's main check, which it missed, singly charged ions' barriers in SiO₂ and As₂Se₃ were about a quarter too low. Six looser comparisons were from 56% too low to 31% too high, and four disputed or doubtful measurements were missed by factors of 2 to 9.", "known_errors": "Cells' barriers scatter by a median 21% of their mean. A missed chain leaves a barrier too high, and a missed site too low. Searched twice as hard from another seed, 11 barriers under 2.8 eV moved by a mean of 7% (37% at worst). Higher ones are usually too high: 11 moved by a mean of 12% (39% at worst), mostly downwards. The RPA, at r²SCAN's structures, differed from 113 full shells' barriers by a mean of 4%, and VASP's r²SCAN from 14 barriers by 1%. In cells four times as large, 9 barriers at charge +1 moved by a mean of 1.4%, and 3 other saddles weren't found again. Real films have rarer and deeper traps, and other defects, than a few small cells do.", "film_alone": {"atoms_in_a_cell": {"Si": 22, "C": 22, "O": 33, "H": 66}, "density_g_per_cm3": 1.5, "r²SCAN_permittivity_at_Γ_as_a_median_of_three_cells": {"static": 3.07, "optical": 2.14}, "gap_at_Γ_eV": {"r²SCAN": 6.06, "r²SCAN+rVV10": 5.91, "PBEsol": 5.47, "HSE06": 6.88, "DD-PBE0": 9.55}}, "definitions": "A cell's barrier is the highest top on the lowest chain of hops found that takes the guest from its lowest site to a site at least 10 Å away, and counts from the lowest site. The search, in r²SCAN, pulled the guest from the low sites in many directions, ran elastic bands between some of them, converged the saddles that mattered, and relaxed to both sides of each. The other methods were run only at the first site and r²SCAN's one or two highest tops, so they can miss their own highest. It's that atom's own barrier, with no field and no other defect. The charge is the whole cell's, and the barrier has no correction for its images. The film's strain energy is that of its atoms as they stand, with the guest taken away, over the untouched film. Its lasting change compares the last site with the first, each emptied and relaxed. Two of the film's atoms count as bonded up to 0.33 Å over their covalent radii's sum, unless both are Si, Ge, B or P and they share two or more N, O or C neighbours. A bond is listed as broken or made only if their distance also changes by over 0.5 Å, and a metal's contacts with metals, Si or Ge aren't listed.", "this_charge's_mean_energy_over_the_stablest_at_mid-gap_eV": {"r²SCAN": 0.2, "HSE06": 0.0}, "mean_barrier_eV": {"r²SCAN": 1.04, "r²SCAN+rVV10": 1.07, "PBEsol": 1.02, "HSE06": 0.98, "DD-PBE0": 1.03}, "methods_spread_percent_of_r²SCAN's": 9, "methods_agree_on_the_cells'_order": true, "rates": {"about": "log₁₀ of the rate a second of such a move, from each method's mean barrier, with an assumed prefactor of 10¹³ a second, no field, and the film and the charge unchanged. An error of 0.2 eV is 1.5 powers of ten at 400 °C.", "100 °C": {"r²SCAN": -1.0, "r²SCAN+rVV10": -1.5, "PBEsol": -0.8, "HSE06": -0.2, "DD-PBE0": -0.9, "r²SCAN's_slowest_and_fastest_cells": [-4.4, 1.4]}, "400 °C": {"r²SCAN": 5.2, "r²SCAN+rVV10": 5.0, "PBEsol": 5.4, "HSE06": 5.7, "DD-PBE0": 5.3, "r²SCAN's_slowest_and_fastest_cells": [3.4, 6.6]}}, "by_cell": {"cell 1": {"search": "98 pulls and 2 bands met 55 sites and 16 converged saddles, in 6,333 force calls, of which the last 3,876 gained little or nothing.", "barrier_eV": {"r²SCAN": 1.28, "r²SCAN+rVV10": 1.33, "PBEsol": 1.25, "HSE06": 1.18, "DD-PBE0": 1.23}, "r²SCAN": {"lowest_site": {"film's_bonds_changed": "none", "neighbours_Å": "O 2.22, O 2.24, O 2.37", "guest's_Bader_charge_e": 0.9, "cell's_moment_μB": 6.0, "guest's_Hirshfeld_moment_μB": 5.43, "highest_filled_level": {"over_the_film's_valence_edge_eV": 1.84, "share_on_the_guest": 0.57}, "lowest_empty_level": {"over_the_film's_valence_edge_eV": 3.59, "share_on_the_guest": 0.9}, "film's_strain_energy_eV": 0.66, "atoms_within_3.6_Å_of_the_guest_xyz": "O 1.38 1.57 0.76; O 1.10 -0.86 -1.75; O 1.22 -1.54 1.32; O 1.20 1.66 -1.78; O 0.16 -2.95 -0.60; H -1.88 -1.97 1.45; Si 1.55 2.64 -0.51; Si 0.34 -2.92 1.02; Si 1.82 0.38 -2.59; Si 0.85 -2.49 -2.00; H -0.95 1.58 2.76; Si 1.46 1.78 2.42; H -2.84 -1.31 -1.56; O 1.89 0.34 3.00"}, "highest_top": {"distance_from_the_lowest_site_Å": 8.9, "film's_bonds_changed_since_then": "none", "neighbours_Å": "O 2.61", "guest's_Bader_charge_e": 0.94, "cell's_moment_μB": 6.0, "guest's_Hirshfeld_moment_μB": 5.56, "highest_filled_level": {"over_the_film's_valence_edge_eV": 0.7, "share_on_the_guest": 0.57}, "lowest_empty_level": {"over_the_film's_valence_edge_eV": 2.49, "share_on_the_guest": 0.92}, "film's_strain_energy_eV": 0.64, "atoms_within_3.6_Å_of_the_guest_xyz": "H 1.14 -1.74 1.21; O -1.43 -0.28 2.17; H -0.15 -2.60 0.30; C 0.25 -2.38 1.29; O 2.59 0.47 -0.82; H 0.26 2.55 -1.23; H 0.98 2.78 0.38; H -1.89 2.39 0.27; C 1.15 2.90 -0.69; H -1.54 -2.16 -1.92; Si -1.05 -1.86 2.51; H -1.89 2.36 -1.51; H 0.50 0.70 -3.32; H -2.84 -1.79 -0.77; C -2.52 2.40 -0.62; H -3.15 1.51 -0.60"}, "hops": [{"top_eV": 0.74, "neighbours_at_the_top_Å": "O 2.27, O 2.28, O 2.32", "next_site_eV": 0.42, "neighbours_there_Å": "O 2.20, O 2.28, O 2.31", "guest_moves_Å": 2.8, "film's_largest_move_Å": 1.0}, {"top_eV": 0.81, "neighbours_at_the_top_Å": "O 2.29, O 2.32, O 2.64", "next_site_eV": 0.45, "neighbours_there_Å": "O 2.31, O 2.33, O 2.34, O 2.40", "guest_moves_Å": 3.3, "film's_largest_move_Å": 1.5, "lesser_sites_passed": 3}, {"top_eV": 1.24, "neighbours_at_the_top_Å": "O 2.19, H 2.30", "next_site_eV": 1.08, "neighbours_there_Å": "O 2.21", "guest_moves_Å": 3.4, "film's_largest_move_Å": 1.9}, {"top_eV": 1.28, "neighbours_at_the_top_Å": "O 2.61", "next_site_eV": 0.65, "neighbours_there_Å": "O 2.20, O 2.38", "guest_moves_Å": 3.7, "film's_largest_move_Å": 1.6}], "film's_bonds_changed_at_the_end": "none", "lasting_change_in_the_film_eV": 0.14}}, "cell 2": {"search": "122 pulls and 8 bands met 83 sites and 21 converged saddles, in 7,559 force calls, of which the last 4,002 gained little or nothing.", "barrier_eV": {"r²SCAN": 0.98, "r²SCAN+rVV10": 0.98, "PBEsol": 0.96, "HSE06": 0.97, "DD-PBE0": 1.01}, "r²SCAN": {"lowest_site": {"film's_bonds_changed": "none", "neighbours_Å": "O 2.18, O 2.24", "guest's_Bader_charge_e": 0.89, "cell's_moment_μB": 6.0, "guest's_Hirshfeld_moment_μB": 5.47, "highest_filled_level": {"over_the_film's_valence_edge_eV": 1.19, "share_on_the_guest": 0.55}, "lowest_empty_level": {"over_the_film's_valence_edge_eV": 3.0, "share_on_the_guest": 0.9}, "film's_strain_energy_eV": 0.53, "atoms_within_3.6_Å_of_the_guest_xyz": "O -0.42 0.79 -1.99; O 1.46 -0.76 -1.51; H -1.17 -1.98 0.50; H -2.13 -1.28 -0.86; C -1.81 -2.20 -0.37; Si 0.85 0.08 -2.82; H -0.06 2.84 1.02; H -1.53 2.19 1.79; Si 3.03 -0.71 -0.88; H -1.23 -2.80 -1.07; H 2.58 -1.56 1.40; O 3.19 0.83 -0.46; H -2.91 1.60 -0.48; C -0.65 2.81 1.94; Si -1.48 2.04 -2.44; H 0.81 -3.21 1.27; H -0.04 2.35 2.72"}, "highest_top": {"distance_from_the_lowest_site_Å": 2.3, "film's_bonds_changed_since_then": "none", "neighbours_Å": "H 2.25", "guest's_Bader_charge_e": 0.92, "cell's_moment_μB": 6.0, "guest's_Hirshfeld_moment_μB": 5.55, "highest_filled_level": {"over_the_film's_valence_edge_eV": 0.37, "share_on_the_guest": 0.58}, "lowest_empty_level": {"over_the_film's_valence_edge_eV": 2.16, "share_on_the_guest": 0.9}, "film's_strain_energy_eV": 0.48, "atoms_within_3.6_Å_of_the_guest_xyz": "H -1.66 0.90 -1.24; H 1.38 -1.82 -0.44; H -0.38 -2.33 -0.42; H -1.05 -0.61 -2.07; C -1.94 -0.01 -1.80; C 0.65 -2.59 -0.16; H 2.64 0.34 0.32; H 1.38 0.59 2.61; O 1.33 1.10 -2.52; O -0.30 -2.07 2.40; C 3.26 0.14 -0.56; H 3.23 -0.93 -0.79; O -2.70 -2.23 -0.18; Si 0.75 -3.06 1.65; H -2.26 0.41 -2.76"}, "hops": [{"top_eV": 0.12, "neighbours_at_the_top_Å": "O 2.19, O 2.25", "next_site_eV": 0.0, "neighbours_there_Å": "O 2.18, O 2.24", "guest_moves_Å": 0.0, "film's_largest_move_Å": 1.8}, {"top_eV": 0.98, "neighbours_at_the_top_Å": "H 2.25", "next_site_eV": 0.22, "neighbours_there_Å": "O 2.16, O 2.27", "guest_moves_Å": 4.0, "film's_largest_move_Å": 0.8}, {"top_eV": 0.66, "neighbours_at_the_top_Å": "O 2.15", "next_site_eV": 0.41, "neighbours_there_Å": "O 2.19, O 2.30", "guest_moves_Å": 4.4, "film's_largest_move_Å": 1.8, "lesser_sites_passed": 3}, {"top_eV": 0.64, "neighbours_at_the_top_Å": "O 2.21, O 2.23", "next_site_eV": 0.43, "neighbours_there_Å": "O 2.25, O 2.37, O 2.46, O 2.49", "guest_moves_Å": 1.9, "film's_largest_move_Å": 2.5}, {"top_eV": 0.78, "neighbours_at_the_top_Å": "O 2.27, O 2.32, O 2.65", "next_site_eV": 0.29, "neighbours_there_Å": "O 2.26, O 2.39, O 2.41", "guest_moves_Å": 4.0, "film's_largest_move_Å": 2.4, "lesser_sites_passed": 1}, {"top_eV": 0.61, "neighbours_at_the_top_Å": "O 2.17", "next_site_eV": 0.59, "neighbours_there_Å": "O 2.19, O 2.40", "guest_moves_Å": 2.1, "film's_largest_move_Å": 0.9}], "film's_bonds_changed_at_the_end": "none", "lasting_change_in_the_film_eV": 0.04}}, "cell 3": {"search": "202 pulls and 5 bands met 113 sites and 26 converged saddles, in 11,414 force calls, of which the last 3,932 gained little or nothing.", "barrier_eV": {"r²SCAN": 0.86, "r²SCAN+rVV10": 0.91, "PBEsol": 0.85, "HSE06": 0.79, "DD-PBE0": 0.86}, "r²SCAN": {"lowest_site": {"film's_bonds_changed": "none", "neighbours_Å": "O 2.29, O 2.29, O 2.40, O 2.42", "guest's_Bader_charge_e": 0.91, "cell's_moment_μB": 6.0, "guest's_Hirshfeld_moment_μB": 5.47, "highest_filled_level": {"over_the_film's_valence_edge_eV": 2.03, "share_on_the_guest": 0.58}, "lowest_empty_level": {"over_the_film's_valence_edge_eV": 3.64, "share_on_the_guest": 0.9}, "film's_strain_energy_eV": 0.83, "atoms_within_3.6_Å_of_the_guest_xyz": "O -1.87 -1.03 -0.84; O 1.73 -0.45 1.44; O -0.58 -0.27 2.31; O 0.22 -2.35 -0.50; Si 0.97 -0.03 2.84; Si -1.28 -2.52 -1.19; H -2.74 1.36 0.83; H 0.27 0.03 -3.22; H -2.43 2.03 -0.78; H 3.13 -0.11 -1.29; C -3.12 1.42 -0.19; Si 3.11 -1.19 0.91; Si -3.34 -0.24 -0.94"}, "highest_top": {"distance_from_the_lowest_site_Å": 10.0, "film's_bonds_changed_since_then": "none", "neighbours_Å": "O 2.19", "guest's_Bader_charge_e": 0.93, "cell's_moment_μB": 6.0, "guest's_Hirshfeld_moment_μB": 5.53, "highest_filled_level": {"over_the_film's_valence_edge_eV": 0.86, "share_on_the_guest": 0.58}, "lowest_empty_level": {"over_the_film's_valence_edge_eV": 2.63, "share_on_the_guest": 0.93}, "film's_strain_energy_eV": 0.61, "atoms_within_3.6_Å_of_the_guest_xyz": "O 1.36 -0.37 1.68; H -1.51 0.64 2.02; H -0.52 2.08 1.61; C -0.73 1.33 2.38; H -1.66 -0.66 -2.29; O -1.10 -2.71 0.50; O -1.30 2.37 -1.28; H 0.91 -2.29 -1.86; Si 0.78 0.47 3.01; Si 2.42 -1.67 1.48; H -3.04 -0.19 -1.28; H 3.14 -0.92 -0.75; C -2.55 -0.03 -2.24; O 1.49 -2.91 1.05; Si 0.28 -3.54 0.15"}, "hops": [{"top_eV": 0.65, "neighbours_at_the_top_Å": "O 2.27, O 2.36, O 2.43, O 2.46", "next_site_eV": 0.17, "neighbours_there_Å": "O 2.29, O 2.32, O 2.33, O 2.35", "guest_moves_Å": 3.1, "film's_largest_move_Å": 2.7, "lesser_sites_passed": 3}, {"top_eV": 0.82, "neighbours_at_the_top_Å": "O 2.12", "next_site_eV": 0.48, "neighbours_there_Å": "O 2.17, O 2.36, O 2.62", "guest_moves_Å": 4.7, "film's_largest_move_Å": 2.0, "lesser_sites_passed": 1}, {"top_eV": 0.78, "neighbours_at_the_top_Å": "O 2.21, O 2.63", "next_site_eV": 0.4, "neighbours_there_Å": "O 2.17, O 2.23", "guest_moves_Å": 3.2, "film's_largest_move_Å": 0.7, "lesser_sites_passed": 1}, {"top_eV": 0.86, "neighbours_at_the_top_Å": "O 2.19", "next_site_eV": 0.78, "neighbours_there_Å": "O 2.20, O 2.25", "guest_moves_Å": 2.9, "film's_largest_move_Å": 1.0}], "film's_bonds_changed_at_the_end": "none", "lasting_change_in_the_film_eV": -0.07}}}, "run_times": ["further relaxations at one charge, in r²SCAN at the searches' cutoff, in our DFT code, 3 runs (144 atoms): 137 to 173 s each on one H100.", "a stretch of the search for hops, in r²SCAN at the searches' cutoff, in our DFT code, 3 runs (144 atoms): 1,097 to 2,011 s each on one H100.", "single points in r²SCAN, with the search for lower states, in our DFT code, 12 runs (143 to 144 atoms): 36 to 813 s each on 8 vCPUs (AMD EPYC 9755).", "single points in r²SCAN, then r²SCAN+rVV10, then PBEsol, with the search for lower states, in our DFT code, 9 runs (144 atoms): 156 to 294 s each on 8 vCPUs (AMD EPYC 9755).", "single points in HSE06, then DD-PBE0, with the search for lower states, in our DFT code, 9 runs (144 atoms): 31 to 61 s each on one H100.", "relaxations of the film with the guest taken out, in r²SCAN at the searches' cutoff, in our DFT code, 3 runs (143 atoms): 195 to 262 s each on 4 vCPUs (AMD EPYC 9755).", "bands that could complete a lower chain, in r²SCAN at the searches' cutoff, in our DFT code (144 atoms): 32 s on one H100."]}